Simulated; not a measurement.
{"formula": "LiBa2GeH", "space_group": "P2_1/m", "property": "spin–orbit splittings at the band edges", "method": {"name": "r²SCAN with spin–orbit coupling", "program": "dft", "known_error": "In our tests on 11 semiconductors with no atom heavier than tellurium, r²SCAN's split-off energies were typically 5% under the measured ones (in Carrier and Wei, arXiv:cond-mat/0403409), while its gaps are usually too narrow, and its spin splittings have had only one test against measurement (Sakano et al., arXiv:1205.3005)."}, "notes": ["The bands, and so the gap, were made self-consistent with spin–orbit coupling, with no atom moved.", "The crystal has an inversion, which with time reversal keeps every level twofold, so no band's spins are split.", "Coordinates of k are in the reciprocal axes of the conventional cell."], "caution": "The crystal's structure or ground state is in some doubt; see the notes after the results.", "values": {"r²SCAN_gap_without_the_coupling_eV": 0.5, "r²SCAN_gap_with_the_coupling_eV": 0.49, "valence_top_at": "zone-boundary point k = (0, 0, 0.5)", "conduction_bottom_at": "near k = (0.14, 0, −0.3)", "valence_spin_splitting_meV": 0, "valence_spin_splitting_coefficient_α_eV_Å": 0, "conduction_spin_splitting_meV": 0, "conduction_spin_splitting_coefficient_α_eV_Å": 0}, "structure": {"cell": {"a": 7.224, "b": 4.776, "c": 7.978, "beta": 110.84}, "sites": [["Li", "2e", 0.0686, 0.25, 0.1741], ["Ba", "2e", 0.6531, 0.25, 0.8715], ["Ba", "2e", 0.759, 0.25, 0.4375], ["Ge", "2e", 0.1386, 0.25, 0.8269], ["H", "2e", 0.3472, 0.25, 0.3668]], "relaxed_in": "r²SCAN+rVV10", "starting_structure": "a calculated one from the Alexandria database"}, "ground_state": {"method": "r²SCAN+rVV10", "program": "dft", "energy_above_hull_meV_per_atom": 49, "magnetic_order": "none"}, "notes_on_the_results": {"notes": ["Without the coupling, neither edge is a threefold level that lies clear of the other bands, so no split-off energy is given.", "The remaining notes are on the crystal's structure and ground state.", "The crystal's relaxation moved far from the starting structure.", "In r²SCAN+rVV10, a gap as narrow as this crystal's is often half the real one, or less."]}, "run_times": {"this_property": ["r²SCAN single point, 2 runs (10 atoms): 7 s (36 k-points) and 21 s (150 k-points) on 4 vCPUs (Intel Xeon).", "r²SCAN single point with band energies (10 atoms, 96 k-points, bands at 166 k-points): 13 s on 16 vCPUs (Intel Xeon).", "r²SCAN single point with band energies, 3 runs (10 atoms, 96 k-points): from 12 s (bands at 10 k-points) to 30 s (bands at 41 k-points) on 4 vCPUs (Intel Xeon), summing to 55 s.", "r²SCAN+SOC single point with band energies (10 atoms, 60 k-points, with a search for the band edges over many further k-points): 20 s on 16 vCPUs (Intel Xeon).", "Together these used 14 vCPU-minutes."]}}